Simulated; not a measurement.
{"formula": "HfAl", "space_group": "Cmcm", "property": "electron–phonon coupling and superconductivity", "method": {"name": "Harmonic phonons and their coupling to the electrons by linear response in r²SCAN, without spin–orbit coupling, and then the isotropic Eliashberg equations, with an assumed μ* of 0.13, the conventional value (arXiv:cond-mat/9604124), which we take at the phonons' root mean square energy", "program": "dft", "known_error": "In our tests on 39 superconductors it gave 0.3 to 5.5 times the measured transition temperature, and typically 1.3 times, on 20 its λ was typically 1.5 times the value inferred from experiment, and a few metals that hardly superconduct, or don't, got transitions of up to 12 K."}, "notes": ["The mesh of phonons stands for a supercell 13 Å wide. The electrons' smearing of 0.4 eV, with which the phonons were calculated, can hide a weak charge-density wave. For the sums over the Fermi surface, the phonons and their coupling were interpolated onto a much denser mesh.", "Our own script gets the gap at 0 K, which is Δ and not 2Δ, from the isotropic transition by Mitrović's fit, the coherence length from that gap, and the penetration depth from λ and the plasma energy, as means over directions for a crystal without defects."], "caution": "Some of these results are doubtful; see the notes after them.", "values": {"electron_phonon_coupling_lambda": 0.43, "lambda_by_the_element_that_moves": {"Hf": 0.34, "Al": 0.09}, "three_lowest_branches_share_of_lambda_percent": 58, "most_strongly_coupled_share_of_the_zone_that_gives_half_of_lambda_percent": 34, "superconducting_temperature_K": 0.43, "superconducting_temperature_at_other_mu_star_K": {"0.10": 0.88, "0.16": 0.17}, "superconducting_temperature_anisotropic_K": 0.45, "superconducting_temperature_by_mcmillans_formula_K": 0.49, "superconducting_temperature_by_allen_and_dynes_formula_K": 0.5, "superconducting_gap_meV": 0.065, "london_penetration_depth_nm": 49, "coherence_length_nm": 1300, "sommerfeld_coefficient_with_phonon_enhancement_mJ_per_K2_per_mol_of_formula_units": 3.5, "states_of_both_spins_at_fermi_level_per_eV_per_atom": 0.51, "plasma_energy_eV": 4.8, "root_mean_square_fermi_speed_1e6_m_per_s": 0.57, "coupling_weighted_logarithmic_mean_phonon_energy_meV": 14, "coupling_weighted_root_mean_square_phonon_energy_meV": 19, "lambda_times_mean_square_phonon_energy_meV2": 150, "phonon_energy_below_which_half_of_lambda_lies_meV": 12, "highest_phonon_energy_meV": 50}, "structure": {"cell": {"a": 3.25, "b": 10.818, "c": 4.272}, "sites": [["Hf", "4c", 0, 0.1627, 0.25], ["Al", "4c", 0, 0.4298, 0.25]], "relaxed_in": "r²SCAN", "starting_structure": "a calculated one from the Materials Project"}, "ground_state": {"method": "r²SCAN", "program": "dft", "energy_above_hull_meV_per_atom": 20, "magnetic_order": "none"}, "notes_on_the_results": {"notes": ["The anisotropic transition temperature is from equations that let the gap vary over the Fermi surface, and follow the density of states away from the Fermi level. At a quarter of that temperature, the middle 90% of the states at the Fermi level have gaps of 0.054 to 0.079 meV, a spread of 38% of their mean. With a transition under 1 K, that spread is unsure, and isn't among the values.", "With an eighth of the points on the mesh for the Fermi surface, λ comes out within 1%, and the transition within 0.1 K. The full mesh's density of states is within 3% of the converged one. The phonons' own mesh wasn't refined. At q = (0, 0, 0.5), q = (0, 1, 0.5) and q = (0.5, 0.5, 0.5) in the reciprocal axes of the cell that is given, where a distortion would double the primitive cell, the phonons are merely interpolated, so an instability there could be missed.", "The remaining notes are on the crystal's structure and ground state.", "Learned potentials relaxed some other structures of this formula and put them higher, and DFT didn't calculate them, so one may still be lower."]}, "run_times": {"this_property": ["r²SCAN single point (4 atoms, 144 k-points): 3 s on 4 vCPUs (AMD EPYC 9R45).", "r²SCAN relaxation, 2 runs (4 atoms): 12 s (480 k-points, 5 steps) and 26 s (2,880 k-points, 4 steps) on 4 vCPUs (Intel Xeon 6975P-C).", "r²SCAN DFPT electron–phonon coupling with its ground state, Boltzmann resistivity and Eliashberg equations (4 atoms, 972 k-points, 36-point q-mesh, 18,432-point fine k- and q-mesh): 9.7 min on 60 vCPUs (Intel Xeon).", "Together these used 9.7 vCPU-hours."]}}